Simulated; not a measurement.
{"material": "amorphous SiO₂/largely crystalline HfO₂ with an oxide layer of 75% Ta and 25% Mo", "family": "dipole layers between amorphous silica and largely crystalline hafnia", "design": {"dopant": "Mo", "codopant": "Ta", "share": 75}, "added_cations_1e14_per_cm2": {"Mo": 1.81, "Ta": 5.44}, "method": "Learned potentials made this structure. NEP89 quenched the two films, and PET-MAD relaxed them, and then, with every mass set to 25 u, melted the middle of the stack at 5000 K, held it at 3200 K for 4.5 ps, cooled it to 1400 K in 9 ps and then to 100 K, and relaxed it. r²SCAN at 500 eV (PAW, Γ point, dipole correction) then relaxed it for up to 12 steps, towards 0.12 eV/Å. Atoms tagged 0 stayed where the potentials put them, and those tagged 2 moved as one body. The undoped stacks' and crystalline oxides' values were calculated beforehand in the DFT code, with the same PAW files. A threshold shift is the vacuum step of a blank, which is the same stack with a layer of HfO₂, less this stack's.", "check_against_measurements": "This method missed its check: for six elements, differences between mean shifts were 0.32 V off, where 0.25 was allowed and predicting no change gives 0.44. That supports a large change's direction, and not its size. The other quantities are unchecked. No measured shift was compared for Mo.", "limits": "There is no silicon channel, gate metal or fixed charge, and the layer was put at the interface by hand. The potentials have no explicit long-range electrostatics. PET-MAD's energies favour large dipoles more than r²SCAN's do, so it probably exaggerates differences between layers. The slab's free faces can set its gap. The melt's height is fixed by an assumed volume for each oxide, which the added thickness mostly repeats.", "note": "This is one small glass. Its step scatters from glass to glass by 0.6 to 1.2 V, depending on the layer, so only the mean of many is a prediction. A state's shares are as the DFT code divides it among the atoms, and another division would give other shares.", "zero_of_the_shifts": "The blank only adds HfO₂ to HfO₂, which should shift nothing, yet its vacuum step lies 0.26 ± 0.05 V from that of the stack with no layer, for an unknown cause. So the zero of these shifts is unsure by about that much, and those from the blank were mostly more negative than the measured ones.", "threshold_shift_of_all_cells_V": {"mean": -0.332, "standard_error": 0.071, "cells": 123, "mean_from_the_stack_with_no_layer": -0.061}, "r2SCAN": {"vacuum_step_hafnia_less_silica_eV": -1.843, "slab_gap_eV": 3.467, "highest_filled_state_shares": {"O": 0.95, "Si": 0.0, "Hf": 0.02, "Mo": 0.0, "Ta": 0.02}, "lowest_empty_state_shares": {"O": 0.39, "Si": 0.0, "Hf": 0.01, "Mo": 0.42, "Ta": 0.18}, "threshold_shift_V": 0.698, "largest_force_left_eV_per_angstrom": 0.075, "dopants": {"Mo": {"effective_coordination_number": 3.87, "oxygen_bond_angstrom": 1.761, "share_of_its_oxygens_on_Si": 0.0, "share_of_its_oxygens_on_Hf": 0.12}, "Ta": {"effective_coordination_number": 5.07, "oxygen_bond_angstrom": 1.939, "share_of_its_oxygens_on_Si": 0.15, "share_of_its_oxygens_on_Hf": 0.5}}, "Si_O_Si_bridges": 46, "oxygens_on_one_Si": 4, "O_O_bonds": 0}, "structure_from_the_learned_potentials": {"cell_angstrom": [10.5, 10.5, 30.0], "elements": "O O O O O O O O O Si O O Si Si O Si Si Si O O O O O O O Si O O O O O Si O O O O O O O O O O Si Si Si O Si O O O Si O O O Si Si O O Si Si Si O Si O Si Si O O Si O Si Si O Hf O O Hf Hf Hf O O Hf Hf O O O O Hf O O O O Hf Hf Hf Hf Hf O O O O Hf Hf O O O Hf O Hf O O O Hf Hf O O Hf O O Hf O Hf O O O Hf Hf O O O O O O Hf O O O O O O O O O O O O O Mo O Ta O O O O O O O Mo Ta Ta Ta O Ta O Ta O O O O O O O O", "tags": "01101110110101000101001000100111001000011100110111111101000100000100111121112212122111121122111111222112222212221121222222121221111122122212111111111111111111111111111111111", "positions_angstrom": [[2.528, 2.356, 7.828], [2.905, 7.954, 10.839], [8.935, 10.298, 10.576], [9.384, 2.866, 5.555], [2.31, 2.073, 12.326], [0.258, 3.922, 11.89], [9.449, 9.219, 12.825], [5.701, 1.542, 8.213], [4.03, 1.942, 10.28], [1.587, 7.499, 10.024], [9.777, 0.232, 5.825], [1.222, 6.04, 10.649], [1.121, 2.605, 8.602], [9.098, 0.138, 12.132], [4.651, 5.591, 5.285], [5.046, 5.304, 8.44], [5.757, 1.38, 6.6], [9.216, 8.987, 9.695], [10.267, 6.33, 7.641], [7.643, 0.661, 12.626], [6.161, 8.542, 7.943], [0.676, 4.146, 8.445], [5.631, 7.137, 15.164], [8.3, 8.687, 6.273], [2.06, 7.514, 8.426], [2.782, 2.344, 6.209], [3.458, 10.242, 11.665], [6.246, 7.569, 5.5], [6.214, 5.723, 7.408], [7.875, 7.997, 9.772], [0.151, 8.305, 10.12], [10.347, 5.393, 11.247], [2.756, 3.814, 5.521], [6.211, 10.37, 6.126], [6.592, 2.137, 10.699], [10.495, 1.789, 7.761], [9.468, 9.701, 8.279], [2.093, 6.323, 6.116], [4.251, 1.66, 5.987], [5.414, 8.924, 10.432], [1.052, 2.11, 10.117], [4.84, 8.177, 12.813], [6.706, 8.83, 6.446], [8.045, 3.649, 6.142], [4.149, 8.793, 11.458], [4.986, 1.495, 12.675], [3.29, 5.213, 6.104], [7.477, 7.634, 13.332], [10.237, 1.308, 12.303], [5.318, 6.56, 9.492], [3.658, 1.333, 11.744], [5.406, 3.966, 9.266], [6.245, 9.588, 14.641], [9.606, 6.45, 12.237], [1.117, 7.121, 7.155], [6.544, 1.8, 12.291], [1.428, 1.684, 5.561], [7.371, 4.934, 5.313], [9.78, 4.975, 8.407], [0.812, 2.382, 11.7], [6.162, 5.963, 5.802], [6.855, 2.518, 6.165], [9.676, 9.382, 6.709], [8.59, 4.231, 7.582], [10.389, 1.69, 6.129], [6.237, 7.944, 9.431], [3.717, 4.89, 7.634], [0.492, 8.458, 6.463], [6.039, 8.125, 13.925], [9.345, 5.179, 9.956], [5.43, 2.386, 9.575], [9.113, 7.665, 13.23], [3.428, 9.136, 24.715], [3.489, 4.414, 19.326], [6.962, 2.858, 20.844], [7.236, 5.081, 14.847], [1.678, 2.735, 24.284], [1.679, 7.984, 24.282], [0.069, 4.194, 18.683], [6.93, 6.695, 24.651], [3.291, 3.032, 20.868], [3.428, 5.32, 23.184], [5.179, 7.983, 24.283], [3.355, 0.414, 20.889], [0.409, 5.362, 16.952], [10.276, 0.21, 17.251], [6.987, 5.514, 21.044], [10.432, 0.07, 23.184], [10.232, 8.044, 20.606], [2.098, 2.893, 15.867], [10.426, 3.886, 24.708], [5.177, 9.45, 22.895], [1.627, 1.838, 20.576], [5.164, 1.756, 20.615], [5.404, 6.912, 20.631], [0.029, 9.535, 19.233], [6.824, 4.17, 19.254], [5.237, 5.58, 19.195], [10.429, 6.696, 24.651], [3.43, 1.446, 24.657], [1.679, 4.199, 22.893], [6.57, 9.367, 18.891], [3.464, 9.934, 18.962], [8.681, 9.454, 22.891], [1.681, 1.473, 22.703], [8.682, 6.725, 22.696], [8.678, 2.733, 24.277], [10.43, 9.138, 24.708], [8.539, 1.477, 20.584], [6.926, 3.884, 24.704], [5.175, 1.471, 22.697], [6.93, 1.444, 24.648], [8.741, 6.636, 20.573], [1.523, 6.869, 20.601], [5.178, 6.722, 22.699], [8.579, 10.408, 19.138], [5.177, 2.734, 24.278], [8.678, 4.203, 22.889], [8.684, 1.474, 22.695], [10.428, 5.319, 23.182], [1.681, 6.721, 22.699], [6.929, 0.068, 23.182], [10.317, 2.804, 20.268], [3.429, 3.887, 24.71], [1.99, 8.516, 19.456], [6.928, 5.32, 23.182], [3.429, 0.069, 23.188], [10.454, 5.567, 21.109], [1.608, 8.97, 13.348], [8.563, 6.552, 16.414], [3.443, 5.925, 20.979], [10.426, 0.326, 21.024], [1.682, 9.448, 22.891], [8.68, 7.986, 24.279], [1.189, 0.572, 15.249], [3.428, 6.694, 24.654], [10.429, 1.445, 24.654], [5.176, 4.201, 22.888], [7.234, 8.001, 20.35], [6.929, 9.136, 24.708], [4.761, 8.584, 19.867], [1.638, 5.431, 19.23], [6.682, 7.58, 17.83], [5.266, 0.497, 19.097], [1.537, 8.245, 16.118], [5.445, 1.792, 15.829], [5.077, 3.107, 19.079], [3.106, 4.388, 15.628], [8.746, 5.165, 19.087], [6.589, 3.404, 15.124], [8.062, 2.284, 15.826], [6.534, 4.485, 17.148], [9.965, 7.454, 14.58], [4.832, 9.282, 17.439], [3.489, 4.981, 17.248], [2.294, 5.56, 14.714], [8.013, 2.395, 18.669], [1.992, 9.502, 14.886], [10.393, 7.039, 16.418], [6.768, 6.286, 16.469], [8.608, 1.253, 17.284], [1.507, 0.512, 18.985], [1.424, 1.495, 17.097], [6.878, 0.314, 21.074], [5.254, 10.468, 16.008], [3.743, 9.891, 14.852], [4.684, 4.057, 14.831], [3.124, 0.59, 17.174], [1.968, 2.939, 18.625], [10.264, 2.645, 17.378], [6.908, 2.996, 13.313], [7.118, 10.496, 17.053], [10.04, 8.024, 17.97]]}, "structure_after_r2SCAN": {"cell_angstrom": [10.5, 10.5, 30.0], "elements": "O O O O O O O O O Si O O Si Si O Si Si Si O O O O O O O Si O O O O O Si O O O O O O O O O O Si Si Si O Si O O O Si O O O Si Si O O Si Si Si O Si O Si Si O O Si O Si Si O Hf O O Hf Hf Hf O O Hf Hf O O O O Hf O O O O Hf Hf Hf Hf Hf O O O O Hf Hf O O O Hf O Hf O O O Hf Hf O O Hf O O Hf O Hf O O O Hf Hf O O O O O O Hf O O O O O O O O O O O O O Mo O Ta O O O O O O O Mo Ta Ta Ta O Ta O Ta O O O O O O O O", "tags": "01101110110101000101001000100111001000011100110111111101000100000100111121112212122111121122111111222112222212221121222222121221111122122212111111111111111111111111111111111", "positions_angstrom": [[2.528, 2.356, 7.828], [2.862, 7.955, 10.855], [8.902, 10.335, 10.566], [9.384, 2.866, 5.555], [2.294, 2.102, 12.32], [0.235, 3.942, 11.883], [9.359, 9.242, 12.806], [5.701, 1.542, 8.213], [4.019, 1.975, 10.273], [1.558, 7.511, 10.016], [9.777, 0.232, 5.825], [1.185, 6.053, 10.637], [1.121, 2.605, 8.602], [9.063, 0.18, 12.121], [4.651, 5.591, 5.285], [5.046, 5.304, 8.44], [5.757, 1.38, 6.6], [9.195, 9.012, 9.7], [10.267, 6.33, 7.641], [7.64, 0.755, 12.652], [6.161, 8.542, 7.943], [0.676, 4.146, 8.445], [5.51, 7.229, 15.136], [8.3, 8.687, 6.273], [2.06, 7.514, 8.426], [2.782, 2.344, 6.209], [3.389, 10.267, 11.598], [6.246, 7.569, 5.5], [6.214, 5.723, 7.408], [7.854, 8.023, 9.794], [0.13, 8.327, 10.124], [10.311, 5.408, 11.237], [2.756, 3.814, 5.521], [6.211, 10.37, 6.126], [6.573, 2.164, 10.712], [10.495, 1.789, 7.761], [9.468, 9.701, 8.279], [2.093, 6.323, 6.116], [4.251, 1.66, 5.987], [5.373, 8.943, 10.406], [1.042, 2.113, 10.117], [4.779, 8.247, 12.794], [6.706, 8.83, 6.446], [8.045, 3.649, 6.142], [4.102, 8.828, 11.422], [4.952, 1.458, 12.66], [3.29, 5.213, 6.104], [7.407, 7.649, 13.311], [10.225, 1.323, 12.294], [5.314, 6.563, 9.491], [3.625, 1.349, 11.719], [5.417, 3.97, 9.256], [6.192, 9.649, 14.598], [9.548, 6.47, 12.208], [1.117, 7.121, 7.155], [6.495, 1.839, 12.301], [1.428, 1.684, 5.561], [7.371, 4.934, 5.313], [9.78, 4.975, 8.407], [0.793, 2.402, 11.693], [6.162, 5.963, 5.802], [6.855, 2.518, 6.165], [9.676, 9.382, 6.709], [8.59, 4.231, 7.582], [10.389, 1.69, 6.129], [6.222, 7.954, 9.433], [3.717, 4.89, 7.634], [0.492, 8.458, 6.463], [5.981, 8.181, 13.892], [9.32, 5.177, 9.947], [5.425, 2.395, 9.568], [9.046, 7.683, 13.198], [3.109, 9.368, 24.82], [3.183, 4.592, 19.429], [6.664, 3.063, 20.93], [7.144, 5.159, 14.935], [1.36, 2.968, 24.39], [1.36, 8.217, 24.388], [-0.226, 4.394, 18.773], [6.612, 6.927, 24.757], [2.981, 3.233, 20.97], [3.109, 5.553, 23.29], [4.86, 8.216, 24.389], [3.063, 0.612, 20.973], [0.114, 5.535, 17.028], [10.022, 0.39, 17.312], [6.671, 5.718, 21.154], [10.113, 0.303, 23.289], [9.902, 8.221, 20.637], [1.867, 3.08, 15.97], [10.108, 4.118, 24.814], [4.859, 9.683, 23.001], [1.312, 2.032, 20.678], [4.876, 1.938, 20.705], [5.088, 7.097, 20.721], [-0.251, 9.719, 19.301], [6.518, 4.358, 19.33], [4.935, 5.751, 19.305], [10.111, 6.929, 24.756], [3.111, 1.678, 24.763], [1.36, 4.432, 22.998], [6.277, 9.512, 18.909], [3.189, 10.123, 19.038], [8.362, 9.687, 22.997], [1.362, 1.705, 22.808], [8.363, 6.958, 22.802], [8.36, 2.966, 24.383], [10.111, 9.37, 24.814], [8.239, 1.667, 20.682], [6.607, 4.116, 24.81], [4.857, 1.704, 22.802], [6.611, 1.677, 24.754], [8.426, 6.812, 20.683], [1.215, 7.069, 20.696], [4.86, 6.955, 22.805], [8.31, 10.602, 19.221], [4.858, 2.966, 24.384], [8.359, 4.435, 22.995], [8.366, 1.707, 22.801], [10.109, 5.552, 23.288], [1.362, 6.954, 22.805], [6.61, 0.3, 23.288], [10.013, 3.007, 20.36], [3.11, 4.119, 24.816], [1.712, 8.731, 19.607], [6.609, 5.552, 23.288], [3.11, 0.301, 23.294], [10.144, 5.773, 21.22], [1.445, 9.243, 13.406], [8.351, 6.931, 16.395], [3.132, 6.134, 21.08], [10.117, 0.532, 21.139], [1.363, 9.681, 22.996], [8.361, 8.219, 24.385], [0.964, 0.776, 15.319], [3.11, 6.927, 24.76], [10.11, 1.677, 24.76], [4.858, 4.433, 22.994], [6.929, 8.17, 20.373], [6.61, 9.368, 24.814], [4.473, 8.735, 19.864], [1.334, 5.632, 19.327], [6.377, 7.715, 17.858], [5.002, 0.659, 19.201], [1.374, 8.44, 16.118], [5.272, 1.866, 15.805], [4.775, 3.28, 19.166], [2.912, 4.545, 15.724], [8.449, 5.362, 19.183], [6.408, 3.514, 15.12], [7.836, 2.407, 15.892], [6.339, 4.666, 17.24], [9.905, 7.461, 14.542], [4.588, 9.511, 17.44], [3.229, 5.151, 17.346], [2.093, 5.718, 14.822], [7.708, 2.563, 18.762], [1.843, 9.747, 14.948], [10.232, 7.218, 16.426], [6.607, 6.439, 16.503], [8.376, 1.441, 17.391], [1.193, 0.718, 19.102], [1.149, 1.678, 17.181], [6.587, 0.526, 21.195], [5.209, 10.542, 15.963], [3.61, 10.092, 14.885], [4.516, 4.208, 14.945], [2.768, 0.736, 17.293], [1.669, 3.138, 18.714], [9.964, 2.828, 17.491], [6.747, 3.071, 13.33], [6.927, 10.61, 17.102], [9.923, 8.236, 17.973]]}, "run_times": ["melt and quench of 2 cells with the learned potential PET-MAD, 64 runs (173 atoms): 2,261 to 5,002 s each on 4 vCPUs (AMD EPYC, Intel Xeon).", "r²SCAN relaxation, 128 runs (173 atoms): 143 to 1,154 s each on 16 vCPUs (AMD EPYC, Intel Xeon).", "HSE06 single point, 4 runs (173 atoms): 465 to 1,065 s each on 16 vCPUs (AMD EPYC, Intel Xeon)."]}